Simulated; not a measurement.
{"formula": "Ba2VSe4", "space_group": "P2_1/m", "property": "lattice thermal conductivity", "of": {"temperature_K": 600}, "method": {"name": "the phonons' Boltzmann equation with three-phonon, four-phonon and isotope scattering but none by electrons or spins, and wave-like tunnelling between branches, on forces from r²SCAN+rVV10", "program": "The DFT code, phono3py 4.13 and FourPhonon 1.3, with our own scripts for the force constants", "known_error": "In our test of r²SCAN near 300 K on 7 crystals with such strongly damped phonons, it was typically a factor of 1.4 from the measured value, and mostly too low. None of those was a metal or a magnet, or held hydrogen."}, "notes": ["The crystal is taken as perfectly ordered, and any mixing of its elements on one kind of site, as in a solid solution, would usually lower the conductivity, and greatly if their masses differ widely.", "The conductivity is a mean over directions, for the perfect lattice as it is at 0 K, whether or not that survives to this temperature.", "The force constants were fitted to the forces in 46 randomly displaced supercells, without the long-range forces of Born charges, which need a gap.", "The forces are those of the ferromagnetic state that was calculated, at 0 K. Heat that the spins carry is left out, and so is their scattering of phonons. That scattering would lower the lattice's part, above all where the spins are disordered.", "The strongest bonds set the cubic forces' share, which says little of a loosely held atom.", "The carriers' medians are weighted by the heat that each mode carries, and that of the free path needn't be the product of the other two. These medians follow whichever modes still carry the heat, so more scattering can raise them.", "Branches are counted from the lowest at each wavevector.", "The phonons' mesh has 567 wavevectors, and a listed mode's share of the heat is that of all its equivalent wavevectors together. The modes nearest Γ also stand for the longer waves that the mesh misses, so their shares, and those of the lowest frequencies, depend on the mesh. The four-phonon rates are sampled at random, so the lifetime and share of a mode that is scattered mostly that way can be far off.", "Tunnelling between branches is in the conductivity, and is left out of the shares of the heat and of the medians.", "An element's sites are numbered in the order in which the structure lists them.", "The heat capacity and the diffusivity too are the vibrations' alone.", "The supercells' electrons are smeared by 0.2 eV, which weakens any anomaly that comes from the Fermi surface.", "Wavevectors q are in the reciprocal axes of the conventional cell.", "The remaining notes are on the crystal's structure and ground state.", "r²SCAN+rVV10 can choose the wrong magnetic order, or give one to a crystal that really has none."], "caution": "Some of these results are doubtful; see the notes after them.", "structure": {"cell": {"a": 6.949, "b": 6.888, "c": 9.328, "beta": 109.42}, "sites": [["Ba", "2e", 0.1964, 0.25, 0.4156], ["Ba", "2e", 0.2907, 0.25, 0.9617], ["V", "2e", 0.7013, 0.25, 0.7863], ["Se", "2e", 0.862, 0.25, 0.0511], ["Se", "2e", 0.9182, 0.25, 0.6407], ["Se", "4f", 0.477, 0.5083, 0.7203]], "relaxed_in": "r²SCAN+rVV10", "starting_structure": "a calculated one from the Alexandria database"}, "values": {"conductivity_W_per_m_K": 0.55, "conductivity_by_axis_W_per_m_K": {"a": 0.51, "b": 0.57, "c": 0.61}, "principal_conductivities_W_per_m_K": [0.47, 0.57, 0.62], "isotopically_pure_conductivity_W_per_m_K": 0.55, "conductivity_in_100_nm_grains_W_per_m_K": 0.51, "conductivity_by_axis_within_one_100_nm_grain_W_per_m_K": {"a": 0.46, "b": 0.54, "c": 0.55}, "frequency_below_which_heat_is_carried_in_100_nm_grains_cm-1": {"50%": 35, "90%": 182}, "percent_of_heat_by_the_lowest_three_branches_in_100_nm_grains": 67, "lattice_thermal_diffusivity_mm2_per_s": 0.41, "isochoric_heat_capacity_MJ_per_m3_K": 1.36, "heat_carriers": {"median_free_path_nm": 5.6, "median_speed_km_per_s": 1.7, "median_lifetime_ps": 3.0, "percent_of_heat_capacity_that_carries_half_the_heat": 1.3}, "frequency_below_which_heat_is_carried_cm-1": {"50%": 32, "90%": 138}, "percent_of_heat_by_frequency_cm-1": {"0 to 25": 33, "25 to 50": 40, "50 to 75": 9, "75 to 100": 4, "100 to 125": 3, "125 to 150": 2, "150 to 175": 0, "175 to 200": 4, "200 to 225": 2, "over 225": 3}, "percent_of_heat_by_branch": {"1": 26, "2": 21, "3": 23, "4": 4, "5": 2, "6": 1, "7 to 42": 23}, "modes_that_carry_the_most_heat": [{"branch": 3, "at": "q = (1/9, 0, 0)", "equivalent_wavevectors": 2, "frequency_cm-1": 14, "speed_km_per_s": 2.9, "lifetime_ps": 19, "percent_of_heat": 2.4}, {"branch": 2, "at": "q = (0, 0, 1/7)", "equivalent_wavevectors": 2, "frequency_cm-1": 11, "speed_km_per_s": 3.0, "lifetime_ps": 17, "percent_of_heat": 2.3}, {"branch": 1, "at": "q = (1/9, 0, −1/7)", "equivalent_wavevectors": 2, "frequency_cm-1": 7, "speed_km_per_s": 2.6, "lifetime_ps": 20, "percent_of_heat": 2.0}, {"branch": 3, "at": "q = (1/9, 0, −1/7)", "equivalent_wavevectors": 2, "frequency_cm-1": 25, "speed_km_per_s": 3.9, "lifetime_ps": 8.6, "percent_of_heat": 2.0}, {"branch": 3, "at": "q = (1/9, 1/9, −1/7)", "equivalent_wavevectors": 4, "frequency_cm-1": 29, "speed_km_per_s": 3.4, "lifetime_ps": 6.0, "percent_of_heat": 1.9}, {"branch": 3, "at": "q = (0, 1/9, 1/7)", "equivalent_wavevectors": 4, "frequency_cm-1": 26, "speed_km_per_s": 3.3, "lifetime_ps": 5.7, "percent_of_heat": 1.6}, {"branch": 3, "at": "q = (0, 0, 1/7)", "equivalent_wavevectors": 2, "frequency_cm-1": 20, "speed_km_per_s": 3.6, "lifetime_ps": 7.8, "percent_of_heat": 1.5}, {"branch": 1, "at": "q = (0, 1/9, 1/7)", "equivalent_wavevectors": 4, "frequency_cm-1": 14, "speed_km_per_s": 2.3, "lifetime_ps": 9.6, "percent_of_heat": 1.3}], "heat_capacity_weighted_anharmonic_linewidth_percent_of_frequency": 5.6, "that_linewidth_without_four_phonon_scattering_percent": 3.4, "cubic_forces_at_classical_thermal_displacements_percent_of_harmonic": 29, "four_phonon_percent_of_heat_carrying_phonons_scattering": 16, "tunnelling_percent_of_conductivity": 25}, "ground_state": {"method": "r²SCAN+rVV10", "program": "dft", "energy_above_hull_meV_per_atom": 3, "magnetic_order": "ferromagnetic", "kind_of_order_is_decided_in_this_method": false}, "notes_on_the_results": {"notes": ["The direction of the lowest principal value lies 13° from the normal to b and c.", "In r²SCAN+rVV10 the crystal has no gap, or one of under 0.1 eV. Heat that electrons carry, which is most of a good metal's, is left out, and so is their scattering of phonons. In our test, InAs, InSb and black phosphorus, whose calculated gaps are under 0.1 eV, came within 13% of their measured conductivities. Cu, TiC and θ-TaN came within 15% of the lattice's part in published calculations that have that scattering, but W was 4 times as high. Al was about 2 to 3.5 times as high as published even without it. TiN, HfN, TaC and NbC, which were checked for their high values, were 4 to 9 times as high as published lattice parts.", "The conductivity would be 23% higher without four-phonon scattering, and unchanged in the relaxation-time approximation.", "Our own correction for the longest sound waves, which phono3py's mesh samples poorly, gives 9% of the conductivity.", "The grains' walls are taken to scatter every phonon. The conductivity in grains includes 0.14 W/(m K) of tunnelling, which was calculated again with the walls' scattering added to the modes' widths. The values by axis within one grain include tunnelling.", "Tunnelling isn't calculated again for the mean values without four-phonon scattering and with one isotope of each element, but is held at 0.14 W/(m K).", "By the fitted force constants, the lowest optical mode at Γ is 49 cm⁻¹, with 59% of its kinetic energy on Ba (49% on Ba1 and 10% on Ba2) and 37% on Se (20% on Se3); and the lowest mode of the waves that double the cell, at q = (1/2, 0, 1/2), is 19 cm⁻¹, with 47% of its kinetic energy on Se (24% on Se3 and 14% on Se1) and 44% on Ba (27% on Ba1 and 16% on Ba2). Under 40 cm⁻¹ the fit can be off by tens of cm⁻¹, and can hide a weak instability. A mode can be low because its atoms are heavy, so these shares needn't show which atom is held most loosely.", "At 600 K its phonons are strongly damped. Heat then also shifts their frequencies, which is left out, and can change the value by a third or more.", "A separate calculation of its harmonic spectrum, by frozen waves, found no imaginary mode at its own wavevectors.", "The remaining notes are on the crystal's structure and ground state.", "The magnetic order is undecided, since an order that lay near or below parallel spins in rougher runs has no final run on this structure.", "A distortion to a lower symmetry shifts atoms by up to 0.01 Å, which is averaged out in the structure that is given.", "Calculated moments can open a gap as narrow as this crystal's in one that is really a metal, as r²SCAN's do in TaSe₂, though a real gap may also be wider."]}, "run_times": {"this_property": ["Drawing of randomly displaced supercells: 3 s on 4 vCPUs (AMD EPYC).", "r²SCAN+rVV10 single point, 42 runs (spin-polarised): from 4.3 min (84 atoms, 2×2×2 k-mesh) to 27 min (112 atoms, 18 k-points) on 16 vCPUs (AMD EPYC), summing to 9.6 h.", "r²SCAN+rVV10 single point, 12 runs (spin-polarised): from 9.8 min (140 atoms, 2×2×2 k-mesh) to 16 min (140 atoms, 12 k-points) on 32 vCPUs, summing to 2.5 h.", "phono3py and FourPhonon, phonon Boltzmann transport with three-phonon scattering and randomly sampled four-phonon processes, after a fit of force constants to given forces (14 atoms, 567 three-phonon q-points): 5.0 min on 16 vCPUs (AMD EPYC).", "Together these used 236 vCPU-hours."]}}